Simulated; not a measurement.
{"formula": "NiTeO4", "space_group": "Imma", "property": "Bader charges", "method": {"name": "r²SCAN+U (U = 2.4 eV on Ni), with Bader's analysis of the density", "program": "our DFT code", "known_error": "In our tests on over 100 crystals, our DFT code's and VASP's mean charges of an element differed by 0.01 e in the median, and by about 0.3 e at most, in perchlorates, where our DFT code's match a calculation with all the electrons."}, "notes": ["A Bader charge is not an oxidation state: in a salt it's usually smaller, and in an alloy it also counts how the atoms share the space.", "Our own script averages the atoms' charges, and gives any maximum of the density on a bond between two like atoms of a non-metal or metalloid to those atoms.", "The values leave out spin–orbit coupling.", "The remaining notes are on the crystal's structure and ground state.", "In our tests on oxides of divalent Mn or Ni, the gap in r²SCAN with a U was mostly too narrow, by up to 1.8 eV.", "r²SCAN+U can choose the wrong magnetic order, or give one to a crystal that really has none."], "caution": "The crystal's structure or ground state is in some doubt; see the notes after the results.", "structure": {"cell": {"a": 6.013, "b": 6.079, "c": 8.602}, "sites": [["Ni", "4c", 0.25, 0.25, 0.25], ["Te", "4a", 0, 0, 0], ["O", "8h", 0, 0.0224, 0.2174], ["O", "8i", 0.2192, 0.25, 0.0024]], "relaxed_in": "r²SCAN+U (U = 2.4 eV on Ni)", "starting_structure": "a calculated one from the Alexandria database"}, "values": {"mean_charges_e": {"Ni": 1.33, "Te": 3.28, "O": -1.15}, "mean_basin_volumes_Å3": {"Ni": 9.3, "Te": 9.2, "O": 14.9}}, "ground_state": {"method": "r²SCAN+U", "program": "our DFT code", "energy_above_hull_meV_per_atom": 169, "magnetic_order": "antiferromagnetic"}, "notes_on_the_results": {"notes": ["The remaining notes are on the crystal's structure and ground state.", "The crystal lies 169 meV per atom above another structure of this formula, one from the Materials Project in space group P2_1/c."]}, "run_times": {"this_property": ["Our DFT code, r²SCAN+U single point with Bader charges (24 atoms, 108 k-points, spin-polarised): 44 s on 16 vCPUs (AMD EPYC)."]}}